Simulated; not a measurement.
{"formula": "Au3GaBi2", "space_group": "Imm2", "property": "relaxed structure and formation energy", "method": {"name": "r²SCAN", "program": "dft", "known_error": "On compounds other than oxides and halides in our tests, it missed measured formation enthalpies by 0.06 eV per atom and volumes by 1.6% on average. Its competing phases and elements may have used any of our builds. Put on one zero, their energies agreed within 0.13 meV per atom in nine of ten, but about one magnetic run in fifty ended in another state."}, "notes": ["A learned potential took the relaxation's first steps, and DFT finished it. No distortion of lower symmetry was looked for, except any that an order of spins or orbitals brings, so the crystal may be unstable against one.", "The values with spin–orbit coupling rest on a further run, with no atom moved. All the others leave it out. In our tests on four compounds of Pb, formation energies lay 0.12 eV per atom below measured enthalpies on average without the coupling, and 0.03 below with it.", "The hull is built from a list of measured and predicted phases of these elements, in the same method. Most of those were relaxed by a learned potential and then loosely by DFT, which in a few left the potential's cell as it was.", "In our tests the cohesive energies of 22 transition metals missed by 0.4 eV per atom on average, and a compound carries its elements' errors in proportion.", "Without spin–orbit coupling, which lowers free atoms of Tl, Pb, Bi and Po, the cohesive energy is too high.", "The states at the Fermi level are averaged over about 0.1 eV.", "A label such as Au1 counts that element's sites, in the structure's order.", "The formation energy is relative to fcc Au, α-Ga and rhombohedral Bi.", "Our list of phases has no other structure of this formula, so none was compared."], "structure": {"cell": {"a": 4.06, "b": 15.522, "c": 4.255}, "sites": [["Au", "2a", 0, 0, 0], ["Au", "4d", 0, 0.3756, 0.2845], ["Ga", "2b", 0, 0.5, 0.8787], ["Bi", "4d", 0, 0.1784, 0.3054]], "relaxed_in": "r²SCAN", "before_relaxation": {"source": "a calculated one from the Alexandria database", "space_group": "Imm2", "cell": {"a": 4.188, "b": 15.613, "c": 4.201}, "sites": [["Au", "2a", 0, 0, 0], ["Au", "4d", 0, 0.3753, 0.3156], ["Ga", "2b", 0, 0.5, 0.8839], ["Bi", "4d", 0, 0.1807, 0.3343]]}}, "values": {"formation_energy_eV_per_atom": -0.016, "energy_above_hull_meV_per_atom": 68, "cohesive_energy_eV_per_atom": 2.96, "band_gap_eV": 0.0, "states_at_fermi_level_per_eV_per_atom": 0.38, "unenhanced_sommerfeld_coefficient_mJ_per_K2_per_mol_of_atoms": 0.91, "density_g_per_cm3": 13.36, "volume_Å3_per_atom": 22.34, "magnetic_order": "none", "formation_energy_with_spin_orbit_eV_per_atom": 0.015, "band_gap_with_spin_orbit_eV": 0.0, "states_at_fermi_level_with_spin_orbit_per_eV_per_atom": 0.38, "dimensions_of_bonding": 3, "is_polar": true, "nearest_neighbours_Å": {"Au–Ga": 2.59, "Au–Bi": 3.0}, "neighbours": {"Au1": "4 Ga (2 at 2.59 and 2 at 3.33 Å, the nearest two 103° apart), 4 Au at 2.95 Å and 2 Bi at 3.06 Å", "Au2": "2 Ga at 2.59 and 3.18 Å, 2 Au at 2.95 Å and 5 Bi (2 at 3.00, 1 at 3.06 and 2 at 3.12 Å)", "Ga": "8 Au (4 at 2.59, 2 at 3.18 and 2 at 3.33 Å) and 4 Bi at 3.45 Å", "Bi": "6 Au (2 at 3.00, 2 at 3.06 and 2 at 3.12 Å) and 2 Ga at 3.45 Å"}, "shortest_distances_of_other_pairs_Å": {"Bi–Bi": 3.69}, "lowest_mixture_of_other_formulas": [{"formula": "AuBi", "space_group": "P6_3/mmc", "share_of_atoms": 0.5, "formation_energy_eV_per_atom": -0.012, "structure_is_from": "Alexandria"}, {"formula": "Au3Ga2", "space_group": "Pnma", "share_of_atoms": 0.417, "formation_energy_eV_per_atom": -0.187, "structure_is_from": "Alexandria"}, {"formula": "Bi", "share_of_atoms": 0.083}], "energy_above_that_mixture_meV_per_atom": 68}, "notes_on_the_results": {"notes": ["No lower state came from starting with parallel spins."]}, "run_times": {"relaxation_and_ground_state": ["The learned potential PET-MAD, first guess at the structure, which DFT may not use (6 atoms): 11 s on 4 vCPUs (AMD EPYC).", "r²SCAN single point, 5 runs (6 atoms): from 9 s (243 k-points, light settings) to 27 s (720 k-points) on 4 vCPUs (AMD EPYC), summing to 78 s.", "r²SCAN relaxation (6 atoms, 320 k-points, 7 steps): 36 s on 4 vCPUs (AMD EPYC).", "r²SCAN relaxation (6 atoms, 720 k-points, 6 steps): 20 s on 16 vCPUs (AMD EPYC).", "r²SCAN single point with band energies (6 atoms, 336 k-points, bands at 296 k-points): 14 s on 16 vCPUs (AMD EPYC).", "r²SCAN single point with density of states (6 atoms, 147 k-points, 1,176-point k-mesh for the density of states): 26 s on 4 vCPUs (AMD EPYC).", "r²SCAN+SOC single point with density of states (6 atoms, 147 k-points, 1,176-point k-mesh for the density of states): 27 s on 16 vCPUs (AMD EPYC).", "Together these used 26 vCPU-minutes."]}}